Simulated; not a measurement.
{"formula": "Hf3Zr2Pt3", "space_group": "P6_3/mcm", "property": "electric field gradients and quadrupole couplings", "method": {"name": "r²SCAN", "program": "dft", "known_error": "These runs use's own PAW data, which differ from the ground state's."}, "notes": ["The gradients are for atoms at rest. Vzz is the tensor's principal value of largest size. A coupling is the size of eQVzz/h, for the isotope's tabulated quadrupole moment Q (Stone, IAEA, INDC(NDS)-0833, 2021).", "Spin–orbit coupling is left out, which can move the gradients at and beside Hf and Pt. In our tests it moved some heavy elements' by next to nothing, and Bi's in Bi₂Se₃ by over half.", "We haven't compared a gradient at Pt with measurement, so the known error doesn't cover it."], "caution": "Some of these results are doubtful; see the notes after them.", "structure": {"cell": {"a": 8.217, "c": 5.325}, "sites": [["Hf", "6g", 0.2434, 0, 0.25], ["Zr", "4d", "1/3", "2/3", 0], ["Pt", "6g", 0.6076, 0, 0.25]], "relaxed_in": "r²SCAN", "starting_structure": "a calculated one, made by putting other elements into a structure from the Materials Project or the Crystallography Open Database and relaxing it with the learned potential PET-OMat"}, "values": {"sites": {"Hf": {"Vzz_1e21_V_per_m2": -16.9, "asymmetry": 0.0, "isotope": "177Hf", "quadrupole_coupling_size_MHz": 1374, "highest_NQR_line_MHz": 295}, "Zr": {"Vzz_1e21_V_per_m2": 15.8, "asymmetry": 0.0, "isotope": "91Zr", "quadrupole_coupling_size_MHz": 67.2, "highest_NQR_line_MHz": 20.2}, "Pt": {"Vzz_1e21_V_per_m2": 13.9, "asymmetry": 0.0, "Vzz_axis": "along c"}}}, "ground_state": {"method": "r²SCAN", "program": "dft", "energy_above_hull_meV_per_atom": 23, "magnetic_order": "none"}, "notes_on_the_results": {"notes": ["By Löwdin's projections in the DFT code, Pt's d orbitals hold 8.80 electrons, and dxy + dx²−y² − (dxz + dyz)/2 − dz² is −0.05, with z along the axis of Vzz. These counts move charge from anions to cations, so they compare only between sites with like neighbours, and to about 0.03 electron. A positive imbalance makes Vzz more positive, but uneven p orbitals, which aren't counted, often outweigh it.", "The gradient at Pt is what is left of large parts that cancel.", "At Hf and Zr, a coarser mesh of k-points may change the gradient by up to a quarter, or by 0.04 × 10²¹ V/m² where it is small."]}, "run_times": {"this_property": ["r²SCAN single point with electric field gradients (16 atoms, 768 k-points): 2.6 min on 4 vCPUs (Intel Xeon).", "r²SCAN single point with electric field gradients on a coarser k-mesh as a check (16 atoms, 360 k-points): 57 s on 4 vCPUs (Intel Xeon).", "r²SCAN single point (16 atoms, 324 k-points): 34 s on 4 vCPUs (AMD EPYC).", "Together these used 17 vCPU-minutes."]}}